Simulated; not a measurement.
{"property": "adsorption energy", "adsorbate": "AlMe3", "adsorbate_name": "trimethylaluminium", "adsorbate_formula": "C3H9Al", "surface": "bare WC(0001), ending in W", "series": ["Adsorption of the methylaluminium chlorides on bare WC(0001), ending in W, changing the number of Cl", "Adsorption of compounds of Al on bare WC(0001), ending in W, changing the ligands", "Adsorption of the compounds MMe3 on bare WC(0001), ending in W, changing the central atom M", "Adsorption of AlMe3 on the bare close-packed faces of TiN, TaN and WC, changing the compound"], "definition": "The energy of the slab with one adsorbate, less those of the relaxed clean slab and the free adsorbate, so that a negative one means binding. It has no zero-point, thermal or spin–orbit term.", "method": "Plane-wave PAW DFT, with a dipole correction and Gaussian smearing of 0.2 eV, extrapolated to none. r²SCAN+rVV10 relaxed the slabs at a cutoff of 570 eV with a shifted 2×2 mesh, and their energies are single points with a Γ-centred 3×3 mesh. rev-vdW-DF2 and vdW-DF2 each relaxed the lowest structure and its references again, with no search of its own (so a looser form may be lower in it) and with the slab scaled to its own lattice, at 510 eV (570 for vdW-DF2). The free adsorbate is in a box, at Γ with 0.01 eV of smearing, relaxed from a conformer that the learned potential OrbMol chose. The DFT code's cutoffs are the middle of a smooth edge, and its single points have its search for lower electronic states. The slab's runs have no spin.", "slab": "The slab was cut from the bulk crystal, with 7 atomic layers, and W outermost on both sides. The lowest 3 are held at the bulk's places. Its cell has 48 W and 36 C, and one adsorbate on one side, which is 1.14 per nm².", "search": "The learned potential PET-MAD with D3 and another learned potential proposed poses from 240 starts and 48 further moves. DFT took a few steps in 12 trials, and went on to relax 3. The search was for the whole molecule, and didn't look for its reactions, whose products may lie much lower. Starts were put in contact, so a barrier may lie between the gas and a structure here.", "known_errors": "Against 5 measured energies of small molecules on RuO₂, IrO₂ and TiN, r²SCAN+rVV10 failed our check. It missed them by 0.47 eV on average (41% of their mean), mostly binding too strongly. The other methods' errors in the energies were 31% in rev-vdW-DF2, 17% in vdW-DF2 and 36% in RPBE. None of those adsorbates had Al. Against the RPA on its own structures, on Cu, Ru, Mo and TiN, r²SCAN+rVV10 bound molecules more strongly by 0.42 eV on average (44%, in 38 cases), and atoms and radicals by 0.45 eV (12%, in 17). rev-vdW-DF2 did so by 21% and 13%. In 70 random cases, two searches that were at least as thorough as this one differed by over 0.05 eV in five (by up to 1.2 eV, or about 50%), and in a sixth only one of them found a minimum with the molecule whole. So a lower structure is missed in a few per cent or more. In 25 cases, 1.3 to 2 times the area moved the energy by 0.02 eV on average (1%), and 0.19 at most. On ten metallic faces two more held layers moved CO's and O's energies by 0.06 eV on average (2%), and by 0.13 at most.", "notes": ["The energies count from a single molecule, but its vapour can be largely dimers or larger clusters, from which it would bind less strongly."], "adsorption_energy_eV": {"r²SCAN+rVV10": -2.36, "rev-vdW-DF2": -2.14, "vdW-DF2": -1.02}, "agreement": "The 3 functionals agree on the sign. They span 1.34 eV, or 57% of r²SCAN+rVV10's value.", "the_same_from_half_of_Al2Me6_eV": {"r²SCAN+rVV10": -1.8, "rev-vdW-DF2": -1.7, "vdW-DF2": -0.8}, "lower_product_from_another_start": {"about": "So in r²SCAN+rVV10 the whole adsorbate is at best metastable. The barrier to this wasn't calculated and may be high, and other products may lie lower.", "binding": "It is split into C2H6Al (bonded to the surface's W) and CH3 (bonded to the surface's W). Within the adsorbate 1 Al–C bond opened.", "energy_from_the_same_zero_eV": {"r²SCAN+rVV10": -3.26, "rev-vdW-DF2": -2.89, "vdW-DF2": -1.56}}, "log10_of_the_desorption_rate_per_s": {"about": "Only an estimate, which takes the binding energy for the barrier. Its prefactor of 1e16 per second is assumed, and could be off by two or three powers of ten. Each 0.1 eV of error in the energy is about another, and r²SCAN+rVV10 mostly binds too strongly, so the true rate is probably higher, and may lie outside the range. A reaction may come first.", "150 °C": {"r²SCAN+rVV10": -12, "range_over_the_functionals": [-12, 4]}, "300 °C": {"r²SCAN+rVV10": -5, "range_over_the_functionals": [-5, 7]}}, "in_r²SCAN+rVV10": {"geometry": {"about": "A bond here is a distance within 0.4 Å of the sum of two covalent radii, or 0.3 Å with H.", "binding": "Its Al is bonded to 3 W of the surface; 3 of its C are each bonded to 1 W of the surface; 1 of its H is bonded to 1 W of the surface.", "bonds_to_the_surface": {"adsorbate Al (which had bonds to 3 C) to surface W (which had 3 C among its neighbours)": {"ang": [2.72, 2.72, 2.73], "bond_index_ICOBI": [0.28, 0.28, 0.28]}, "adsorbate C (which had bonds to 1 Al and 3 H) to surface W (which had 3 C among its neighbours)": {"ang": [2.6, 2.61, 2.61], "bond_index_ICOBI": [0.22, 0.22, 0.22]}, "adsorbate H (which had bonds to 1 C) to surface W (which had 3 C among its neighbours)": {"ang": [2.23], "bond_index_ICOBI": [0.06]}}, "height_of_its_lowest_Al_over_the_outermost_W_ang": 2.17, "its_most_changed_bonds_free_and_adsorbed_ang": {"Al–C": [[1.953, 2.0], [1.953, 1.999], [1.953, 1.999]], "C–H": [[1.095, 1.116], [1.095, 1.116], [1.095, 1.116], [1.092, 1.094]]}, "angles_free_and_adsorbed_deg": {"at its bonded Al": [[120.0, 120.0, 120.0], [113.9, 114.3, 114.4]]}, "largest_move_in_the_slab_but_for_H_ang": {"W": 0.08}, "shortest_distance_to_its_periodic_images_ang": 5.72}, "parts_of_the_energy_eV": {"straining_the_slab": 0.21, "straining_the_adsorbate": 0.6, "between_its_periodic_images_without_the_slab": 0.0, "joining_the_two_in_those_shapes": -3.17}, "rVV10's_term_within_the_whole_eV": -0.6, "bader_charges_e": {"warning": "Some basins in these runs were ill defined or lay off the nuclei, so these charges are less sure than usual.", "net_on_the_adsorbate's_atoms": -0.19, "at_its_closest_bonds_before_and_after": {"adsorbate Al (which had bonds to 3 C)": [2.35, 2.13], "adsorbate C (which had bonds to 1 Al and 3 H)": [-0.75, -0.8], "adsorbate H (which had bonds to 1 C)": [-0.01, -0.01], "surface W (which had 3 C among its neighbours)": [0.72, 0.75]}}, "dipole_of_the_free_adsorbate_debye": 0.0, "work_function_clean_and_covered_eV": [5.17, 4.28], "d_band_centre_of_the_clean_site_from_the_fermi_level_eV": {"W": 0.42}, "other_relaxed_structures": [{"binding": "Its Al is bonded to 3 W of the surface; 3 of its C are each bonded to 1 W of the surface.", "closest_bonds": ["adsorbate Al (which had bonds to 3 C) to surface W (which had 3 C among its neighbours), 2.72 Å", "adsorbate Al (which had bonds to 3 C) to surface W (which had 3 C among its neighbours), 2.72 Å"], "energy_from_the_same_zero_eV": -2.22}], "structure": {"about": "In Å, from the slab's nearest atom, with z along the outward normal.", "cell_ang": [[10.071, 0.0, 0.0], [-5.035, 8.721, 0.0], [0.0, 0.0, 29.0]], "adsorbate": ["Al -0.86 -1.50 2.11", "C -2.80 -1.50 2.60", "H -2.94 -2.40 3.21", "H -3.70 -1.50 1.94", "H -2.94 -0.60 3.21", "C 0.11 0.18 2.59", "H -0.60 0.76 3.20", "H 0.56 0.96 1.93", "H 0.96 -0.14 3.20", "C 0.10 -3.18 2.60", "H 0.95 -2.85 3.21", "H -0.61 -3.75 3.21", "H 0.55 -3.95 1.94"], "nearest_atoms_of_the_slab": ["W 0.00 0.00 0.00", "W -2.59 -1.49 0.00", "W 0.00 -2.99 0.00", "W 2.51 1.41 -0.08", "W -0.03 2.88 -0.08", "W -5.07 -2.96 -0.08", "W -0.03 -5.87 -0.08", "W -5.07 -0.03 -0.08", "W 2.51 -4.40 -0.08", "C -0.86 -1.50 -1.37", "C 1.65 -0.04 -1.42", "C -0.86 1.40 -1.42", "C -3.38 -2.94 -1.42", "C -0.86 -4.40 -1.42", "C -3.38 -0.05 -1.42", "C 1.65 -2.95 -1.42", "W -2.55 -4.42 -0.08", "W 2.52 -1.50 -0.08", "W -2.55 1.43 -0.08"]}}, "as_the_other_functionals_relaxed_it": {"rev-vdW-DF2": {"lattice_longer_by_percent": 0.3, "binding": "Its Al is bonded to 3 W of the surface; 3 of its C are each bonded to 1 W of the surface.", "bond_from_its_Al_to_W_ang": 2.73}, "vdW-DF2": {"lattice_longer_by_percent": 2.4, "binding": "Its Al is bonded to 3 W of the surface, in a hollow with an atom of the next layer beneath it.", "bond_from_its_Al_to_W_ang": 2.83}}, "orbital_levels_from_the_vacuum_eV": {"about": "An empty level within 1.2 eV of the vacuum is left out.", "r²SCAN+rVV10": {"free_adsorbate": {"highest_filled": -6.51}}}, "runs_below": "They are those on the slab with its adsorbate, and any that ran out of memory. The references' had like inputs, and are left out with their warnings. The first steps were stopped after six on purpose, which the DFT code can call a failure.", "run_times": ["relaxations with a learned potential, and not DFT (97 atoms): 37 s on one shared H100.", "search for poses with the learned potential PET-MAD-S 1.6.0 and D3 (97 atoms): 691 s on 16 vCPUs (Intel Xeon).", "r²SCAN+rVV10 first steps from several poses in the DFT code, 4 runs (97 atoms): 263 to 483 s each on 8 vCPUs (AMD EPYC).", "r²SCAN+rVV10 relaxation (97 atoms): 596 s on 8 vCPUs (AMD EPYC).", "r²SCAN+rVV10 single point, 3 runs (97 atoms): 256 to 1,038 s each on 8 vCPUs (AMD EPYC, Intel Xeon).", "rev-vdW-DF2 relaxation, 2 runs (97 atoms): 89 to 276 s each on 8 vCPUs (AMD EPYC).", "rev-vdW-DF2 single point, 2 runs (97 atoms): 99 to 165 s each on 8 vCPUs (AMD EPYC, Intel Xeon).", "vdW-DF2 relaxation, 2 runs (97 atoms): 127 to 337 s each on 8 vCPUs (AMD EPYC).", "vdW-DF2 single point, 2 runs (97 atoms): 191 to 226 s each on 8 vCPUs (AMD EPYC, Intel Xeon).", "run in the DFT code that needed more memory: 50 s on 8 vCPUs (AMD EPYC)."]}